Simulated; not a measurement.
{"formula": "KCdSeF", "space_group": "P6_3mc", "property": "relaxed structure and formation energy", "method": {"name": "r²SCAN+rVV10", "program": "dft"}, "notes": ["A learned potential took the relaxation's first steps, and DFT finished it. No distortion of lower symmetry was looked for, except any that an order of spins or orbitals brings, so the crystal may be unstable against one.", "The hull is built from a list of measured and predicted phases of these elements, in the same method. Most of those were relaxed by a learned potential and then loosely by DFT, which in a few left the potential's cell as it was.", "The formation energy is relative to bcc K, hcp Cd, trigonal Se and F₂ molecules.", "Our list of phases has no other structure of this formula, so none was compared.", "The gap in r²SCAN+rVV10 is typically 20 to 30% too narrow, by our tests."], "structure": {"cell": {"a": 4.313, "c": 12.262}, "sites": [["K", "2b", "1/3", "2/3", 0], ["Cd", "2a", 0, 0, 0.2382], ["Se", "2b", "1/3", "2/3", 0.3034], ["F", "2a", 0, 0, 0.06]], "relaxed_in": "r²SCAN+rVV10", "before_relaxation": {"source": "a calculated one from the Alexandria database", "space_group": "P6_3mc", "cell": {"a": 4.362, "c": 12.996}, "sites": [["K", "2b", "1/3", "2/3", 0], ["Cd", "2a", 0, 0, 0.2363], ["Se", "2b", "1/3", "2/3", 0.3006], ["F", "2a", 0, 0, 0.0635]]}}, "values": {"formation_energy_eV_per_atom": -1.808, "energy_above_hull_meV_per_atom": 39, "cohesive_energy_eV_per_atom": 3.27, "band_gap_eV": 2.02, "gap_is_direct": true, "least_direct_gap_eV": 2.02, "density_g_per_cm3": 4.19, "volume_Å3_per_atom": 24.7, "magnetic_order": "none", "dimensions_of_bonding": 3, "is_polar": true, "nearest_neighbours_Å": {"Cd–F": 2.18, "K–F": 2.6, "Cd–Se": 2.62}, "neighbours": {"K": "3 F at 2.60 Å and 3 Se at 3.47 Å [1 more Se at 3.72 Å]", "Cd": "1 F at 2.18 Å and 3 Se at 2.62 Å [CdFSe₃ tetrahedron]", "Se": "3 Cd at 2.62 Å and 3 K at 3.47 Å", "F": "1 Cd at 2.18 Å and 3 K at 2.60 Å"}, "shortest_distances_of_other_pairs_Å": {"K–Cd": 3.84}, "lowest_mixture_of_other_formulas": [{"formula": "CdSe", "space_group": "P6_3mc", "share_of_atoms": 0.5, "formation_energy_eV_per_atom": -0.726, "structure_is_from": "the Materials Project"}, {"formula": "KF", "space_group": "Fm-3m", "share_of_atoms": 0.5, "formation_energy_eV_per_atom": -2.967, "structure_is_from": "the Materials Project"}], "energy_above_that_mixture_meV_per_atom": 39}, "notes_on_the_results": {"notes": ["Through its 3 Se and 1 F, Cd shares corners with 6 Cd (Cd–Se–Cd 111°). That count leaves out K.", "No moments survive from a start with parallel spins.", "The band gap is direct, at Γ."], "on_the_method": {"known_error": "On compounds with a large volume per atom in our tests, it missed measured formation enthalpies by 0.06 eV per atom and volumes by 1.7% on average. Its competing phases and elements may have used any of our builds. Put on one zero, their energies agreed within 0.13 meV per atom in nine of ten, but about one magnetic run in fifty ended in another state."}}, "run_times": {"relaxation_and_ground_state": ["The learned potential PET-MAD, first guess at the structure, which DFT may not use (8 atoms): 11 s on 4 vCPUs (AMD EPYC).", "r²SCAN+rVV10 single point, 2 runs (8 atoms): 18 s (243 k-points) and 32 s (54 k-points, spin-polarised) on 4 vCPUs (Intel Xeon).", "r²SCAN+rVV10 relaxation (8 atoms, 54 k-points, 6 steps): 32 s on 4 vCPUs (Intel Xeon).", "r²SCAN+rVV10 single point with band energies, 2 runs (8 atoms, 54 k-points): 4 s (bands at 3 k-points) and 25 s (bands at 48 k-points) on 4 vCPUs.", "Together these used 8.1 vCPU-minutes."]}}